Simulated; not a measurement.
{"formula": "Rb2O", "space_group": "Fm-3m", "property": "relaxed structure and ground state", "method": {"name": "RPBE", "program": "dft", "in_general": "The crystal is relaxed with density functional theory in a plane-wave PAW code, using RPBE, a GGA functional, with spin. DFT starts from a learned potential's guess (PET-MAD or PET-OMat) where that lies near the starting structure, and from the starting structure too where the guess goes far. A few collinear magnetic orders are tried wherever a moment survives, and the relaxation keeps the starting symmetry unless such an order lowers it. All this is at 0 K, for perfectly ordered crystals, without zero-point energy, spin–orbit coupling, a Hubbard U or long-range dispersion forces."}, "values": {"volume_Å3_per_atom": 29.39, "density_g_per_cm3": 3.52, "formation_energy_eV_per_atom": -0.754, "band_gap_eV": 1.27, "least_direct_gap_eV": 1.73, "magnetic_order": "none"}, "structure": {"cell": {"a": 7.065}, "sites": [["Rb", "8c", 0.25, 0.25, 0.25], ["O", "4a", 0, 0, 0]], "relaxed_in": "RPBE", "starting_structure": "a measured one from the Crystallography Open Database", "before_relaxation": {"space_group": "Fm-3m", "cell": {"a": 6.74}, "sites": [["Rb", "8c", 0.25, 0.25, 0.25], ["O", "4a", 0, 0, 0]]}}, "measured": ["Measured at an unlisted temperature: a = 6.740 Å (Wyckoff, Crystal Structures, volume 1, 1963; COD 9009067). The relaxed volume is 15.2% larger."], "notes_on_the_results": {"notes": ["Relaxed Rb₂O: space group Fm-3m, 3 atoms in the primitive cell, 29.39 Å³ per atom, 3.52 g/cm³", "Neighbours: Rb has 4 O at 3.06 Å [RbO₄ tetrahedron]. O has 8 Rb at 3.06 Å [ORb₈ cube]. The shortest Rb–Rb distance is 3.53 Å.", "Formation energy: −0.754 eV per atom, from bcc Rb (space group Im-3m) and O₂ molecules.", "Magnetism: no moments survive from a start with parallel spins.", "Band gap (RPBE): 1.27 eV, indirect, from X to Γ. The least direct gap is 1.73 eV, at Γ."]}, "run_times": {"this_calculation": ["RPBE single point, 2 runs (3 atoms): 3 s (5×5×5 k-mesh, spin-polarised) and 3 s (432 k-points) on 4 vCPUs (AMD EPYC).", "RPBE relaxation (3 atoms, 5×5×5 k-mesh, 6 steps): 3 s on 4 vCPUs (AMD EPYC).", "RPBE single point with band energies, 2 runs (3 atoms, 5×5×5 k-mesh): 2 s (bands at 11 k-points) and 3 s (bands at 47 k-points) on 4 vCPUs (AMD EPYC).", "Together these used 56 vCPU-seconds."]}}